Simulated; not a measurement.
{"formula": "Rh6CuZn", "space_group": "C2/m", "property": "electric field gradients and quadrupole couplings", "method": {"name": "r²SCAN", "program": "dft", "known_error": "In our tests on 74 crystals, 83 quadrupole couplings of various elements lay typically 10% from the measured ones, and within 25% four times in five, though small ones can be far off."}, "notes": ["The gradients are for atoms at rest. Vzz is the tensor's principal value of largest size. A coupling is the size of eQVzz/h, for the isotope's tabulated quadrupole moment Q (Stone, IAEA, INDC(NDS)-0833, 2021). A site's number counts its element's sites in the structure's order."], "caution": "Some of these results are doubtful; see the notes after them.", "values": {"sites": {"Rh1": {"Vzz_1e21_V_per_m2": 0.46, "asymmetry": 0.76}, "Rh2": {"Vzz_1e21_V_per_m2": -0.32, "asymmetry": 0.96}, "Rh3": {"Vzz_1e21_V_per_m2": -0.96, "asymmetry": 0.04}, "Cu": {"Vzz_1e21_V_per_m2": 0.56, "asymmetry": 0.55, "Vzz_axis": "at 79° to its shortest bond (to Rh)", "isotope": "63Cu", "quadrupole_coupling_size_MHz": 2.99, "highest_NQR_line_MHz": 1.57}, "Zn": {"Vzz_1e21_V_per_m2": 0.45, "asymmetry": 0.29, "isotope": "67Zn", "quadrupole_coupling_size_MHz": 1.33, "highest_NQR_line_MHz": 0.393}}}, "structure": {"cell": {"a": 8.456, "b": 3.763, "c": 7.534, "beta": 116.48}, "sites": [["Rh", "4i", 0.2494, 0, 0.3739], ["Rh", "4i", 0.2508, 0, 0.8759], ["Rh", "4i", 0.4998, 0, 0.2485], ["Cu", "2a", 0, 0, 0], ["Zn", "2c", 0, 0, 0.5]], "relaxed_in": "r²SCAN", "starting_structure": "a calculated one from the Alexandria database"}, "ground_state": {"method": "r²SCAN", "program": "dft", "energy_above_hull_meV_per_atom": 21, "magnetic_order": "none"}, "notes_on_the_results": {"notes": ["By Löwdin's projections, Cu's d orbitals hold 9.69 electrons, and dxy + dx²−y² − (dxz + dyz)/2 − dz² is 0.00, with z along the axis of Vzz. These counts move charge from anions to cations, so they compare only between sites with like neighbours, and to about 0.03 electron. A positive imbalance makes Vzz more positive, but uneven p orbitals, which aren't counted, often outweigh it.", "At Rh1, Rh2, Rh3 and Zn, a coarser mesh of k-points may change the gradient by up to a quarter, or by 0.04 × 10²¹ V/m² where it is small.", "Where the asymmetry is near 1, Vzz's sign and axis say little."]}, "run_times": {"this_property": ["r²SCAN single point with electric field gradients, 2 runs (8 atoms): 28 s (1,944 k-points) and 48 s (3,888 k-points) on 16 vCPUs.", "r²SCAN single point (8 atoms, 882 k-points): 21 s on 16 vCPUs (AMD EPYC).", "Together these used 26 vCPU-minutes."]}}